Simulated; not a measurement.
{"formula": "Y2B5", "space_group": "P2_1/c", "property": "electric field gradients and quadrupole couplings", "method": {"name": "r²SCAN", "program": "dft", "known_error": "In our tests on 74 crystals, 83 quadrupole couplings of various elements lay typically 10% from the measured ones, and within 25% four times in five, though small ones can be far off."}, "notes": ["The gradients are for atoms at rest. Vzz is the tensor's principal value of largest size. A coupling is the size of eQVzz/h, for the isotope's tabulated quadrupole moment Q (Stone, IAEA, INDC(NDS)-0833, 2021). A site's number counts its element's sites in the structure's order."], "caution": "Some of these results are doubtful; see the notes after them.", "structure": {"cell": {"a": 7.09, "b": 7.105, "c": 7.13, "beta": 103.27}, "sites": [["Y", "4e", 0.2312, 0.1922, 0.1255], ["Y", "4e", 0.2415, 0.6853, 0.2532], ["B", "4e", 0.0742, 0.5103, 0.9248], ["B", "4e", 0.3141, 0.5018, 0.9592], ["B", "4e", 0.4964, 0.1733, 0.4605], ["B", "4e", 0.4965, 0.5383, 0.8262], ["B", "4e", 0.5015, 0.0898, 0.9105]], "relaxed_in": "r²SCAN", "starting_structure": "a guess, made by putting other elements into another crystal's structure, and relaxing or resizing it with learned potentials"}, "values": {"sites": {"Y1": {"Vzz_1e21_V_per_m2": 6.7, "asymmetry": 0.72}, "Y2": {"Vzz_1e21_V_per_m2": 7.48, "asymmetry": 0.96}, "B1": {"Vzz_1e21_V_per_m2": -1.52, "asymmetry": 0.37, "Vzz_axis": "at 15° to its shortest bond (to B)", "isotope": "11B", "quadrupole_coupling_size_MHz": 1.49, "highest_NQR_line_MHz": 0.762}, "B2": {"Vzz_1e21_V_per_m2": -0.86, "asymmetry": 0.28, "Vzz_axis": "along a (towards a neighbouring B)", "isotope": "11B", "quadrupole_coupling_size_MHz": 0.849, "highest_NQR_line_MHz": 0.43}, "B3": {"Vzz_1e21_V_per_m2": -0.6, "asymmetry": 0.24, "Vzz_axis": "along b (towards a neighbouring B)", "isotope": "11B", "quadrupole_coupling_size_MHz": 0.584, "highest_NQR_line_MHz": 0.295}, "B4": {"Vzz_1e21_V_per_m2": -0.55, "asymmetry": 0.26, "Vzz_axis": "towards a neighbouring B", "isotope": "11B", "quadrupole_coupling_size_MHz": 0.543, "highest_NQR_line_MHz": 0.275}, "B5": {"Vzz_1e21_V_per_m2": 0.86, "asymmetry": 0.3, "Vzz_axis": "at 85° to its shortest bond (to B)", "isotope": "11B", "quadrupole_coupling_size_MHz": 0.842, "highest_NQR_line_MHz": 0.427}}}, "ground_state": {"method": "r²SCAN", "program": "dft", "energy_above_hull_meV_per_atom": 0, "magnetic_order": "none"}, "notes_on_the_results": {"notes": ["By Löwdin's projections, B1's p orbital along the axis of Vzz holds 0.94 electrons, and the two across it 0.87 each on average; B2's p orbital along the axis of Vzz holds 0.89 electrons, and the two across it 0.81 each on average; B5's p orbital along the axis of Vzz holds 0.88 electrons, and the two across it 0.88 each on average. These counts move charge from anions to cations, so they compare only between sites with like neighbours, and to about 0.03 electron. In our tests an imbalance of under 0.2 electron followed the gradient poorly.", "At Y1 and Y2, a coarser mesh of k-points may change the gradient by up to a quarter, or by 0.04 × 10²¹ V/m² where it is small.", "Where the asymmetry is near 1, Vzz's sign and axis say little."]}, "run_times": {"this_property": ["r²SCAN single point with electric field gradients, 2 runs (28 atoms): 12 s (150 k-points) and 15 s (288 k-points) on 16 vCPUs (AMD EPYC).", "r²SCAN single point (28 atoms, 240 k-points): 22 s on 16 vCPUs (AMD EPYC).", "Together these used 13 vCPU-minutes."]}}